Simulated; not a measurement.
{"formula": "BaMg2PtGa", "space_group": "P4/mmm", "property": "plasma frequency and Fermi velocity", "method": {"name": "r²SCAN", "program": "The DFT code and BoltzTraP2 26.3.1", "known_error": "In our tests on 28 metals, its plasma frequencies missed the measured ones by 13% in the median and were mostly too high, most of all in the magnets Fe and FeSn, at 1.7 and 2.6 times the measured."}, "notes": ["BoltzTraP2 interpolated the bands from 2457 irreducible k-points. The sums over the Fermi surface are at 300 K, without spin–orbit coupling. The plasma frequency is Drude's, unscreened. All electrons are taken to have one mean free path λ, which isn't calculated. Correlations that make electrons heavier are left out.", "These are the figures of the magnetic order that is given, and can change much with that order.", "The remaining notes are on the crystal's structure and ground state.", "r²SCAN can give a metal moments that are too large, or that the real one lacks, and can choose the wrong order."], "values": {"plasma_frequency_eV": 2.51, "rms_fermi_velocity_1e5_m_per_s": 4.68, "resistivity_times_mean_free_path_1e-16_ohm_m2": 42.1, "lowest_plasma_frequency_eV": 2.5, "highest_plasma_frequency_eV": 2.53, "resistivity_times_mean_free_path_along_best_axis_1e-16_ohm_m2": 36.9, "resistivity_times_mean_free_path_along_worst_axis_1e-16_ohm_m2": 45.2, "spin_polarisation_of_current_percent": 31}, "structure": {"cell": {"a": 5.115, "c": 4.88}, "sites": [["Ba", "1a", 0, 0, 0], ["Mg", "2e", 0, 0.5, 0.5], ["Pt", "1d", 0.5, 0.5, 0.5], ["Ga", "1c", 0.5, 0.5, 0]], "relaxed_in": "r²SCAN", "starting_structure": "a calculated one from the Alexandria database"}, "ground_state": {"method": "r²SCAN", "program": "dft", "energy_above_hull_meV_per_atom": 83, "magnetic_order": "ferromagnetic"}, "notes_on_the_results": {"notes": ["The plasma frequency is 2.50 eV in the ab plane and 2.53 along c, with a root mean square of 2.51.", "The resistivity times λ is 45.2 × 10⁻¹⁶ Ω m² in the ab plane and 36.9 along c, with a harmonic mean of 42.1.", "The mean plasma frequency is 2.03 eV for the majority spin and 1.47 eV for the minority spin, which add in squares. In these sums the two spins have 0.11 and 0.17 states per eV and atom, with root-mean-square velocities of 5.98 and 3.55 × 10⁵ m/s. With one relaxation time, the current's spin polarisation is 31%, in favour of the majority spin."]}, "run_times": {"this_property": ["r²SCAN single point with band energies (5 atoms, 686 k-points, bands at 70 k-points, spin-polarised): 45 s on 4 vCPUs (Intel Xeon).", "r²SCAN single point with band energies, 9 runs (5 atoms, 686 k-points, spin-polarised): from 7 s (bands at 320 k-points) to 38 s (bands at 1,228 k-points) on 16 vCPUs, summing to 3.7 min.", "BoltzTraP2, band interpolation and Boltzmann transport, 5 runs (5 atoms, 7 bands): from 5 s (70 irreducible k-points) to 40 s (2,457 irreducible k-points) on 4 vCPUs (AMD EPYC), summing to 64 s.", "Together these used 66 vCPU-minutes."]}}